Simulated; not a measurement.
{"formula": "In2Sn", "space_group": "C2/m", "property": "electric field gradients and quadrupole couplings", "method": {"name": "r²SCAN", "program": "dft", "known_error": "In our tests on 74 crystals, 83 quadrupole couplings of various elements lay typically 10% from the measured ones, and within 25% four times in five, though small ones can be far off."}, "notes": ["The gradients are for atoms at rest. Vzz is the tensor's principal value of largest size. A coupling is the size of eQVzz/h, for the isotope's tabulated quadrupole moment Q (Stone, IAEA, INDC(NDS)-0833, 2021). A site's number counts its element's sites in the structure's order.", "Spin–orbit coupling is left out, which can move the gradients at and beside In and Sn. In our tests it moved some heavy elements' by next to nothing, and Bi's in Bi₂Se₃ by over half.", "The remaining notes are on the crystal's structure and ground state.", "r²SCAN puts grey tin, the reference for Sn, about 0.1 eV per atom too far below white tin, the metal (against the real difference in Mehl et al., arXiv:2010.07168). So a metal's formation energy can be about 0.1 eV too high for each Sn atom, as our fit to measured intermetallics also finds, with a wide scatter. That changes its energy above the hull only where elemental Sn is a competing phase."], "caution": "Some of these results are doubtful; see the notes after them.", "structure": {"cell": {"a": 12.383, "b": 4.118, "c": 7.417, "beta": 119.82}, "sites": [["In", "4i", -0.0406, 0, 0.175], ["In", "4i", 0.3015, 0, 0.8319], ["Sn", "4i", 0.3772, 0, 0.4895]], "relaxed_in": "r²SCAN", "starting_structure": "a calculated one from the Alexandria database"}, "values": {"sites": {"In1": {"Vzz_1e21_V_per_m2": -7.52, "asymmetry": 0.76, "Vzz_axis": "at 42° to its shortest bond (to Sn)", "isotope": "115In", "quadrupole_coupling_size_MHz": 140, "highest_NQR_line_MHz": 22.3}, "In2": {"Vzz_1e21_V_per_m2": -5.96, "asymmetry": 0.19, "Vzz_axis": "at 42° to its shortest bond (to In)", "isotope": "115In", "quadrupole_coupling_size_MHz": 111, "highest_NQR_line_MHz": 18.5}, "Sn": {"Vzz_1e21_V_per_m2": -5.37, "asymmetry": 0.51}}}, "ground_state": {"method": "r²SCAN", "program": "dft", "energy_above_hull_meV_per_atom": 49, "magnetic_order": "none"}, "notes_on_the_results": {"notes": ["By Löwdin's projections, In1's p orbital along the axis of Vzz holds 0.65 electrons, and the two across it 0.55 each on average; In2's p orbital along the axis of Vzz holds 0.64 electrons, and the two across it 0.56 each on average. These counts move charge from anions to cations, so they compare only between sites with like neighbours, and to about 0.03 electron. In our tests an imbalance of under 0.2 electron followed the gradient poorly.", "At Sn, a coarser mesh of k-points may change the gradient by up to a quarter, or by 0.04 × 10²¹ V/m² where it is small.", "The remaining notes are on the crystal's structure and ground state.", "The crystal's relaxation moved far from the starting structure."]}, "run_times": {"this_property": ["r²SCAN single point with electric field gradients, 2 runs (6 atoms): 17 s (1,323 k-points) and 20 s (2,520 k-points) on 16 vCPUs.", "r²SCAN single point (6 atoms, 560 k-points): 28 s on 4 vCPUs (AMD EPYC).", "Together these used 12 vCPU-minutes."]}}